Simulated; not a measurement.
{"formula": "Be4Te3Se", "space_group": "P-4m2", "property": "point defect", "of": {"defect": "interstitial Se"}, "method": {"name": "HSE06 supercell at one k-point, with the atoms held where r²SCAN left them after a search in PBEsol, and corrected for its size", "program": "VASP 6.6.1, with our DFT code for the band gap and the permittivities, and pydefect 0.10.1 for the correction"}, "notes": ["Charges from +2 to −2 were calculated, in a supercell of 64 atoms whose images lie 11.1 Å apart. There, at one mean-value k-point, away from Γ, VASP relaxed 16 defect structures with PBEsol, and then, with r²SCAN, the best at each charge that the defect held. A relaxation stops, often at its first step in the second functional, once it is predicted to gain under 4 meV more in the first or 8 meV in the second, and that gain is counted. One that runs out of steps may have up to 50 meV left. The size correction (after Kumagai and Oba) uses a static permittivity of 8.1 to 8.2 by axis.", "Only its likeliest places were calculated, so a lower one may have been missed. Only the nearest neighbours are listed, so longer bonds may be left out.", "The remaining notes are on the crystal's structure and ground state.", "The gap in r²SCAN is typically 20 to 30% too narrow, by our tests.", "With spin–orbit coupling a gap in r²SCAN is usually too narrow, so it needn't be nearer the real one than the gap without."], "caution": "Some of these results are doubtful; see the notes after them.", "values": {"host_band_gap_eV": 2.63, "stable_charges": [0, -2], "transition_levels": [{"charges": "0/-2", "above_valence_band_eV": 2.39, "below_conduction_band_eV": 0.24}]}, "structure": {"cell": {"a": 3.92, "c": 11.049}, "sites": [["Be", "2g", 0, 0.5, 0.13], ["Be", "2g", 0, 0.5, 0.6103], ["Te", "1a", 0, 0, 0], ["Te", "2f", 0.5, 0.5, 0.2595], ["Se", "1d", 0, 0, 0.5]], "relaxed_in": "r²SCAN", "starting_structure": "a calculated one, made by putting other elements into a structure from the Materials Project or the Crystallography Open Database and relaxing it with the learned potential PET-OMat"}, "ground_state": {"method": "r²SCAN", "program": "our DFT code", "energy_above_hull_meV_per_atom": 28, "magnetic_order": "none"}, "notes_on_the_results": {"notes": ["VASP then ran HSE06 on five of the defect's structures and on the perfect cell, with the atoms held. Those are the states that were stable in r²SCAN or might become so, and the hybrid hasn't tested any other charge. The valence-band top is the perfect cell's highest level, moved by r²SCAN's step from its k-point to the true top, and the gap of 2.6 eV is HSE06's by our DFT code. These values leave out spin–orbit coupling, which narrows the ground state's gap by 0.28 eV.", "As the Fermi level rises through the gap, the defect's charge goes from 0 to −2. (0/−2) lies 2.39 eV above the valence-band top and 0.24 eV below the conduction-band bottom. It takes more than one electron at once (negative U), and there the charge −1 lies 0.13 eV higher. No positive state was found to be stable in the gap (though the crossing (+1/0) lies only 0.09 eV inside the valence band).", "Counting from the valence-band top, the study from r²SCAN's energies, in the same gap, has (0/−2) at 2.42 eV.", "At a charge of −2, it has 4 Be at 2.17 Å. At a charge of 0, it has 2 Be at 2.15 to 2.21 Å and 1 Se at 2.28 Å, and one Se atom has moved 1.2 Å away from it.", "That near the conduction-band bottom, and at so high a charge, (0/−2) may not lie in the gap at all, given the error of the correction for the cell's size.", "HSE06 often makes so wide a gap too narrow, by a few tenths of an eV or, in the widest, by over 2 eV, so levels may lie further from one edge or both than is given, and one just inside the true gap may be missed."], "on_the_method": {"known_error": "This sort of defect wasn't checked systematically, but donors' levels deeper than 0.1 eV were 0.3 eV from measured ones on average, and anion vacancies' 0.5 eV."}}, "run_times": {"this_property": ["Our DFT code, r²SCAN single point (8 atoms, 50 k-points): 6 s on 4 vCPUs (AMD EPYC).", "Our DFT code, HSE06 single point with band energies (8 atoms, 50 k-points, bands at 3 k-points): 40 s on 16 vCPUs (AMD EPYC).", "Our DFT code, r²SCAN single point with band energies (8 atoms, 128 k-points, bands at 4 k-points): 10 s on 4 vCPUs (AMD EPYC).", "Our DFT code, r²SCAN DFPT Γ-point phonons, permittivity and Born charges with their ground state (8 atoms, 100 k-points, further k-points of its own for the field's response): 30 s on 16 vCPUs (AMD EPYC).", "pydefect, finite-size charge corrections, 26 runs: 2 to 6 s each on 4 vCPUs (AMD EPYC), summing to 82 s.", "Its runs, timed or not, include those on the perfect crystal, and the semilocal search for the defect's structures."]}}